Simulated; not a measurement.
{"formula": "TiVC", "space_group": "Pnma", "property": "relaxed structure and formation energy", "method": {"name": "r²SCAN", "program": "dft", "known_error": "On alloys and other crystals with few anions or none in our tests, it missed measured formation enthalpies by 0.05 eV per atom and volumes by 1.5% on average. Its competing phases and elements may have used one too. Put on one zero, their energies agreed within 0.13 meV per atom in nine of ten, but about one magnetic run in fifty ended in another state."}, "notes": ["A learned potential took the relaxation's first steps, and DFT finished it. No distortion of lower symmetry was looked for, except any that an order of spins or orbitals brings, so the crystal may be unstable against one.", "The hull is built from a list of measured and predicted phases of these elements, in the same method. Most of those were relaxed by a learned potential and then loosely by DFT, which in a few left the potential's cell as it was.", "In our tests the cohesive energies of 22 transition metals missed by 0.4 eV per atom on average, and a compound carries its elements' errors in proportion.", "The states at the Fermi level are averaged over about 0.1 eV.", "The formation energy is relative to ω-Ti (lower in r²SCAN than its usual form), bcc V and graphite.", "Our list of phases has no other structure of this formula, so none was compared."], "values": {"formation_energy_eV_per_atom": -0.631, "energy_above_hull_meV_per_atom": 66, "cohesive_energy_eV_per_atom": 6.29, "band_gap_eV": 0.0, "states_at_fermi_level_per_eV_per_atom": 0.5, "unenhanced_sommerfeld_coefficient_mJ_per_K2_per_mol_of_atoms": 1.19, "density_g_per_cm3": 5.15, "volume_Å3_per_atom": 11.91, "magnetic_order": "none", "dimensions_of_bonding": 3, "is_polar": false, "nearest_neighbours_Å": {"V–C": 1.99, "Ti–C": 2.09}, "neighbours": {"Ti": "3 C (1 at 2.09 and 2 at 2.13 Å), 7 V at 2.82 to 2.97 Å and 6 Ti (2 at 2.96, 2 at 3.02 and 2 at 3.40 Å)", "V": "3 C (1 at 1.99 and 2 at 2.02 Å), 4 V (2 at 2.76 and 2 at 3.02 Å) and 7 Ti at 2.82 to 2.97 Å", "C": "3 V (1 at 1.99 and 2 at 2.02 Å) and 3 Ti (1 at 2.09 and 2 at 2.13 Å) [CV₃Ti₃ octahedron, angles 87 to 97°]"}, "lowest_mixture_of_other_formulas": [{"formula": "Ti6C5", "space_group": "C2/m", "share_of_atoms": 0.611, "formation_energy_eV_per_atom": -0.984, "structure_is_from": "Alexandria"}, {"formula": "V", "share_of_atoms": 0.222}, {"formula": "V2C", "space_group": "Pnma", "share_of_atoms": 0.167, "formation_energy_eV_per_atom": -0.572, "structure_is_by_analogy": true}], "energy_above_that_mixture_meV_per_atom": 66}, "structure": {"cell": {"a": 5.08, "b": 3.019, "c": 9.323}, "sites": [["Ti", "4c", 0.0835, 0.25, 0.1287], ["V", "4c", 0.4193, 0.25, 0.8841], ["C", "4c", 0.2437, 0.25, 0.4972]], "relaxed_in": "r²SCAN", "before_relaxation": {"source": "a calculated one from the Alexandria database", "space_group": "Pnma", "cell": {"a": 5.099, "b": 3.036, "c": 9.342}, "sites": [["Ti", "4c", 0.0843, 0.25, 0.1286], ["V", "4c", 0.4188, 0.25, 0.8838], ["C", "4c", 0.2445, 0.25, 0.4972]]}}, "notes_on_the_results": {"notes": ["Through its 3 C, Ti shares edges with 2 Ti and 1 V, and corners with 2 Ti (Ti–C–Ti 90°) and 7 V. Through its 3 C, V shares edges with 1 Ti and 2 V, and corners with 7 Ti and 2 V (V–C–V 97°).", "The V₂C in the mixture lies 9 meV per atom below a measured form, which is in space group Pbcn (COD 1533881).", "No lower state came from starting with parallel or opposed spins."]}, "run_times": {"relaxation_and_ground_state": ["The learned potential PET-OMat, first guess at the structure, which DFT may not use (12 atoms): 11 s on 4 vCPUs (AMD EPYC).", "r²SCAN single point, 9 runs (12 atoms): from 11 s (240 k-points, light settings) to 42 s (240 k-points, spin-polarised, light settings) on 4 vCPUs (AMD EPYC), summing to 3.5 min.", "r²SCAN single point, 3 runs (spin-polarised, light settings): from 10 s (12 atoms, 240 k-points) to 39 s (24 atoms, 120 k-points) on 16 vCPUs (AMD EPYC), summing to 70 s.", "r²SCAN relaxation (12 atoms, 270 k-points, 6 steps): 11 s on 16 vCPUs (AMD EPYC).", "r²SCAN single point with band energies (12 atoms, 324 k-points, bands at 270 k-points): 16 s on 16 vCPUs (AMD EPYC).", "Together these used 41 vCPU-minutes."]}}